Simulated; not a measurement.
{"material": "amorphous Ta₀.₇Dy₀.₃O₂.₂ on 4H-SiC", "family": "amorphous insulators on GaN and silicon carbide", "design": {"channel": "4H-SiC", "host": "Ta", "guest": "Dy", "share": 0.3, "nitrogen": 0}, "what": "one periodic stack of amorphous Ta₀.₇Dy₀.₃O₂.₂ and 4H-SiC(0001), with two interfaces", "formula": "Dy9Ta21C120H24O78Si120", "method": "Quenched from the melt with the learned potential PET-MAD, and partly relaxed in r²SCAN (our DFT code) with the channel's inner planes held. The barriers use this stack's line-up, HSE06 edges for the channel, and dielectric-dependent PBE0 edges for the vibrating glass. The channel is two mirrored halves, whose backs are capped with hydrogen and face each other across a gap.", "check_against_measurements": {"summary": "Barriers for holes were compared with 18 photoemission values from three groups, mostly of simple oxides on GaN. A change of insulator within one group's values was 0.63 eV off, against 1.03 eV for predicting no change, but among the metal oxides alone it was hardly better than predicting no change. Barriers for electrons failed the same check (1.6 eV off, no better than no change), and oxynitrides, the interface's own dipole and the other properties are unchecked.", "properties": {"barrier for holes": {"bar": "missed, with an error in a change of 0.63 eV, where 0.5 was allowed and predicting no change gives 1.03", "least_change_taken_as_resolved": "0.65 eV"}}, "failed": {"barrier for electrons": "an error in a change of 1.63 eV, against a bar of 0.50 and 1.60 for predicting no change"}}, "known_limit": "Against 12 measured cases on GaN and SiC, ten of this method's conduction edges were within about 0.8 eV, as often high as low. MgO's was about 3 eV too low, and that of an oxide of Al and Ti 1.5 eV too high. So a change in the barrier for electrons between insulators was no better than predicting none. Where our DFT code holds a lanthanide's 4f shell in the core, it uses pslibrary's PAW files with an added f projector. That projector was set by agreement with VASP, so a repeat in VASP isn't wholly independent.", "caveats": ["The learned potential treated Dy as Y. DFT has Dy with its 4f shell in the core, so the edges leave out any 4f levels.", "By our own rule, a cell is partly crystallised if its cations' strongest Bragg peak is over half a perfect crystal's. Glassy ones have 0.15 to 0.4 of it, and some lie between.", "The hybrid's gaps of these glasses can miss those of real films by about 2 eV either way. Silica's is 9.9 eV against a measured 8.9 (Afanas'ev and Stesmans, 2000), and MgO's barriers on GaN are 2.3 eV for holes and 0.1 for electrons, against a measured 1.2 and 2.8 (Supardan and colleagues, 2019)."], "quench_ps": 13.8, "partly_crystallised": false, "strongest_bragg_peak_of_the_cations": 0.262, "barriers_ev": {"electrons": 0.248, "holes": 2.451}, "r2scan_gap_at_one_k_point_ev": 1.69, "largest_force_left_ev_angstrom": 0.075, "structure_from_learned_potential": {"lattice_angstrom": [[9.228, 5.328, 0.0], [-9.228, 5.328, 0.0], [0.0, 0.0, 46.878]], "sites_fractional": [["Si", 0.9993, 0.5033, 0.5832], ["Si", 0.1638, 0.8367, 0.5848], ["Si", 0.0006, 0.0032, 0.5844], ["Si", 0.1683, 0.3375, 0.5844], ["Si", 0.3289, 0.6666, 0.584], ["Si", 0.339, 0.1695, 0.5858], ["Si", 0.5009, 0.5038, 0.5854], ["Si", 0.6656, 0.833, 0.586], ["Si", 0.5, 0.0032, 0.5842], ["Si", 0.6688, 0.3356, 0.5831], ["Si", 0.8324, 0.6697, 0.5838], ["Si", 0.8348, 0.1708, 0.5837], ["C", 0.1651, 0.6695, 0.5707], ["C", 0.3334, 0.0025, 0.5713], ["C", 0.1705, 0.1702, 0.5723], ["C", 0.3332, 0.5021, 0.5711], ["C", 0.4992, 0.8341, 0.5725], ["C", 0.5016, 0.3362, 0.5715], ["C", 0.6651, 0.6694, 0.5711], ["C", 0.8318, 0.0012, 0.5719], ["C", 0.6678, 0.168, 0.5705], ["C", 0.8335, 0.502, 0.5704], ["C", 0.9991, 0.8376, 0.5705], ["C", 0.0018, 0.3364, 0.5706], ["Si", 0.1663, 0.6671, 0.5307], ["Si", 0.3331, 0.0006, 0.5311], ["Si", 0.1678, 0.1671, 0.5313], ["Si", 0.3332, 0.5002, 0.531], ["Si", 0.4999, 0.8332, 0.5314], ["Si", 0.5, 0.3337, 0.5311], ["Si", 0.6662, 0.6674, 0.5311], ["Si", 0.8326, 0.9995, 0.5312], ["Si", 0.6668, 0.1668, 0.5305], ["Si", 0.8334, 0.5004, 0.5305], ["Si", 0.9999, 0.8344, 0.5308], ["Si", 0.0005, 0.3339, 0.5306], ["C", 0.1667, 0.5, 0.5176], ["C", 0.3333, 0.8333, 0.5176], ["C", 0.1667, 1.0, 0.5176], ["C", 0.3333, 0.3333, 0.5176], ["C", 0.5, 0.6667, 0.5176], ["C", 0.5, 0.1667, 0.5176], ["C", 0.6667, 0.5, 0.5176], ["C", 0.8333, 0.8333, 0.5176], ["C", 0.6667, 1.0, 0.5176], ["C", 0.8333, 0.3333, 0.5176], ["C", 0.0, 0.6667, 0.5176], ["C", 0.0, 0.1667, 0.5176], ["Si", 0.1667, 0.5, 0.4772], ["Si", 0.3333, 0.8333, 0.4772], ["Si", 0.1667, 1.0, 0.4772], ["Si", 0.3333, 0.3333, 0.4772], ["Si", 0.5, 0.6667, 0.4772], ["Si", 0.5, 0.1667, 0.4772], ["Si", 0.6667, 0.5, 0.4772], ["Si", 0.8333, 0.8333, 0.4772], ["Si", 0.6667, 1.0, 0.4772], ["Si", 0.8333, 0.3333, 0.4772], ["Si", 0.0, 0.6667, 0.4772], ["Si", 0.0, 0.1667, 0.4772], ["C", 0.1667, 0.6667, 0.4637], ["C", 0.3333, 0.0, 0.4637], ["C", 0.1667, 0.1667, 0.4637], ["C", 0.3333, 0.5, 0.4637], ["C", 0.5, 0.8333, 0.4637], ["C", 0.5, 0.3333, 0.4637], ["C", 0.6667, 0.6667, 0.4637], ["C", 0.8333, 0.0, 0.4637], ["C", 0.6667, 0.1667, 0.4637], ["C", 0.8333, 0.5, 0.4637], ["C", 0.0, 0.8333, 0.4637], ["C", 0.0, 0.3333, 0.4637], ["Si", 0.1667, 0.6667, 0.4234], ["Si", 0.3333, 0.0, 0.4234], ["Si", 0.1667, 0.1667, 0.4234], ["Si", 0.3333, 0.5, 0.4234], ["Si", 0.5, 0.8333, 0.4234], ["Si", 0.5, 0.3333, 0.4234], ["Si", 0.6667, 0.6667, 0.4234], ["Si", 0.8333, 0.0, 0.4234], ["Si", 0.6667, 0.1667, 0.4234], ["Si", 0.8333, 0.5, 0.4234], ["Si", 0.0, 0.8333, 0.4234], ["Si", 0.0, 0.3333, 0.4234], ["C", 1.0, 0.5, 0.4101], ["C", 0.1667, 0.8333, 0.4101], ["C", 0.0, 0.0, 0.4101], ["C", 0.1667, 0.3333, 0.4101], ["C", 0.3333, 0.6667, 0.4101], ["C", 0.3333, 0.1667, 0.4101], ["C", 0.5, 0.5, 0.4101], ["C", 0.6667, 0.8333, 0.4101], ["C", 0.5, 1.0, 0.4101], ["C", 0.6667, 0.3333, 0.4101], ["C", 0.8333, 0.6667, 0.4101], ["C", 0.8333, 0.1667, 0.4101], ["Si", 1.0, 0.5, 0.3697], ["Si", 0.1667, 0.8333, 0.3697], ["Si", 0.0, 0.0, 0.3697], ["Si", 0.1667, 0.3333, 0.3697], ["Si", 0.3333, 0.6667, 0.3697], ["Si", 0.3333, 0.1667, 0.3697], ["Si", 0.5, 0.5, 0.3697], ["Si", 0.6667, 0.8333, 0.3697], ["Si", 0.5, 1.0, 0.3697], ["Si", 0.6667, 0.3333, 0.3697], ["Si", 0.8333, 0.6667, 0.3697], ["Si", 0.8333, 0.1667, 0.3697], ["C", 0.1667, 0.6667, 0.3563], ["C", 0.3333, 0.0, 0.3563], ["C", 0.1667, 0.1667, 0.3563], ["C", 0.3333, 0.5, 0.3563], ["C", 0.5, 0.8333, 0.3563], ["C", 0.5, 0.3333, 0.3563], ["C", 0.6667, 0.6667, 0.3563], ["C", 0.8333, 0.0, 0.3563], ["C", 0.6667, 0.1667, 0.3563], ["C", 0.8333, 0.5, 0.3563], ["C", 0.0, 0.8333, 0.3563], ["C", 0.0, 0.3333, 0.3563], ["H", 0.1667, 0.6667, 0.3335], ["H", 0.3333, 0.0, 0.3335], ["H", 0.1667, 0.1667, 0.3335], ["H", 0.3333, 0.5, 0.3335], ["H", 0.5, 0.8333, 0.3335], ["H", 0.5, 0.3333, 0.3335], ["H", 0.6667, 0.6667, 0.3335], ["H", 0.8333, 0.0, 0.3335], ["H", 0.6667, 0.1667, 0.3335], ["H", 0.8333, 0.5, 0.3335], ["H", 0.0, 0.8333, 0.3335], ["H", 0.0, 0.3333, 0.3335], ["Si", 0.0014, 0.5043, 0.999], ["Si", 0.1667, 0.8392, 0.9991], ["Si", 0.999, 0.0014, 0.0001], ["Si", 0.1646, 0.3347, 0.0005], ["Si", 0.3304, 0.6696, 0.9992], ["Si", 0.3335, 0.1691, 1.0], ["Si", 0.4981, 0.4997, 0.9974], ["Si", 0.6646, 0.8382, 0.999], ["Si", 0.5026, 0.0043, 0.0001], ["Si", 0.6663, 0.334, 0.0005], ["Si", 0.832, 0.6639, 0.9981], ["Si", 0.8353, 0.1705, 0.0011], ["C", 0.1657, 0.6711, 0.0128], ["C", 0.3346, 0.0029, 0.0131], ["C", 0.1656, 0.1678, 0.0135], ["C", 0.3331, 0.5023, 0.0122], ["C", 0.4982, 0.8343, 0.0129], ["C", 0.4986, 0.3358, 0.013], ["C", 0.6653, 0.6684, 0.0113], ["C", 0.8329, 0.0013, 0.0135], ["C", 0.668, 0.168, 0.0142], ["C", 0.8348, 0.502, 0.0133], ["C", 0.9977, 0.8338, 0.0127], ["C", 0.0005, 0.3378, 0.0138], ["Si", 0.1663, 0.6675, 0.0533], ["Si", 0.3336, 0.0004, 0.0535], ["Si", 0.1665, 0.1668, 0.0537], ["Si", 0.3338, 0.5005, 0.0531], ["Si", 0.4996, 0.8333, 0.0534], ["Si", 0.4996, 0.3341, 0.0533], ["Si", 0.6663, 0.6667, 0.0526], ["Si", 0.8331, 0.9998, 0.0537], ["Si", 0.6669, 0.1668, 0.0539], ["Si", 0.8341, 0.5007, 0.0534], ["Si", 0.9993, 0.833, 0.0532], ["Si", 0.9999, 0.3344, 0.0538], ["C", 0.1667, 0.5, 0.067], ["C", 0.3333, 0.8333, 0.067], ["C", 0.1667, 1.0, 0.067], ["C", 0.3333, 0.3333, 0.067], ["C", 0.5, 0.6667, 0.067], ["C", 0.5, 0.1667, 0.067], ["C", 0.6667, 0.5, 0.067], ["C", 0.8333, 0.8333, 0.067], ["C", 0.6667, 1.0, 0.067], ["C", 0.8333, 0.3333, 0.067], ["C", 0.0, 0.6667, 0.067], ["C", 0.0, 0.1667, 0.067], ["Si", 0.1667, 0.5, 0.1074], ["Si", 0.3333, 0.8333, 0.1074], ["Si", 0.1667, 1.0, 0.1074], ["Si", 0.3333, 0.3333, 0.1074], ["Si", 0.5, 0.6667, 0.1074], ["Si", 0.5, 0.1667, 0.1074], ["Si", 0.6667, 0.5, 0.1074], ["Si", 0.8333, 0.8333, 0.1074], ["Si", 0.6667, 1.0, 0.1074], ["Si", 0.8333, 0.3333, 0.1074], ["Si", 0.0, 0.6667, 0.1074], ["Si", 0.0, 0.1667, 0.1074], ["C", 0.1667, 0.6667, 0.1209], ["C", 0.3333, 0.0, 0.1209], ["C", 0.1667, 0.1667, 0.1209], ["C", 0.3333, 0.5, 0.1209], ["C", 0.5, 0.8333, 0.1209], ["C", 0.5, 0.3333, 0.1209], ["C", 0.6667, 0.6667, 0.1209], ["C", 0.8333, 0.0, 0.1209], ["C", 0.6667, 0.1667, 0.1209], ["C", 0.8333, 0.5, 0.1209], ["C", 0.0, 0.8333, 0.1209], ["C", 0.0, 0.3333, 0.1209], ["Si", 0.1667, 0.6667, 0.1611], ["Si", 0.3333, 0.0, 0.1611], ["Si", 0.1667, 0.1667, 0.1611], ["Si", 0.3333, 0.5, 0.1611], ["Si", 0.5, 0.8333, 0.1611], ["Si", 0.5, 0.3333, 0.1611], ["Si", 0.6667, 0.6667, 0.1611], ["Si", 0.8333, 0.0, 0.1611], ["Si", 0.6667, 0.1667, 0.1611], ["Si", 0.8333, 0.5, 0.1611], ["Si", 0.0, 0.8333, 0.1611], ["Si", 0.0, 0.3333, 0.1611], ["C", 1.0, 0.5, 0.1744], ["C", 0.1667, 0.8333, 0.1744], ["C", 0.0, 0.0, 0.1744], ["C", 0.1667, 0.3333, 0.1744], ["C", 0.3333, 0.6667, 0.1744], ["C", 0.3333, 0.1667, 0.1744], ["C", 0.5, 0.5, 0.1744], ["C", 0.6667, 0.8333, 0.1744], ["C", 0.5, 1.0, 0.1744], ["C", 0.6667, 0.3333, 0.1744], ["C", 0.8333, 0.6667, 0.1744], ["C", 0.8333, 0.1667, 0.1744], ["Si", 1.0, 0.5, 0.2148], ["Si", 0.1667, 0.8333, 0.2148], ["Si", 0.0, 0.0, 0.2148], ["Si", 0.1667, 0.3333, 0.2148], ["Si", 0.3333, 0.6667, 0.2148], ["Si", 0.3333, 0.1667, 0.2148], ["Si", 0.5, 0.5, 0.2148], ["Si", 0.6667, 0.8333, 0.2148], ["Si", 0.5, 1.0, 0.2148], ["Si", 0.6667, 0.3333, 0.2148], ["Si", 0.8333, 0.6667, 0.2148], ["Si", 0.8333, 0.1667, 0.2148], ["C", 0.1667, 0.6667, 0.2283], ["C", 0.3333, 0.0, 0.2283], ["C", 0.1667, 0.1667, 0.2283], ["C", 0.3333, 0.5, 0.2283], ["C", 0.5, 0.8333, 0.2283], ["C", 0.5, 0.3333, 0.2283], ["C", 0.6667, 0.6667, 0.2283], ["C", 0.8333, 0.0, 0.2283], ["C", 0.6667, 0.1667, 0.2283], ["C", 0.8333, 0.5, 0.2283], ["C", 0.0, 0.8333, 0.2283], ["C", 0.0, 0.3333, 0.2283], ["H", 0.1667, 0.6667, 0.2511], ["H", 0.3333, 0.0, 0.2511], ["H", 0.1667, 0.1667, 0.2511], ["H", 0.3333, 0.5, 0.2511], ["H", 0.5, 0.8333, 0.2511], ["H", 0.5, 0.3333, 0.2511], ["H", 0.6667, 0.6667, 0.2511], ["H", 0.8333, 0.0, 0.2511], ["H", 0.6667, 0.1667, 0.2511], ["H", 0.8333, 0.5, 0.2511], ["H", 0.0, 0.8333, 0.2511], ["H", 0.0, 0.3333, 0.2511], ["O", 0.0807, 0.0225, 0.8231], ["O", 0.0118, 0.5106, 0.9636], ["Ta", 0.4839, 0.4798, 0.9206], ["Ta", 0.1876, 0.0156, 0.9386], ["Dy", 0.4566, 0.0792, 0.7651], ["Dy", 0.8113, 0.8115, 0.9357], ["O", 0.6593, 0.7632, 0.7893], ["Dy", 0.4239, 0.7063, 0.7896], ["O", 0.9396, 0.2998, 0.8054], ["O", 0.8259, 0.1131, 0.7537], ["O", 0.3925, 0.0043, 0.7223], ["Ta", 0.1658, 0.5467, 0.6476], ["O", 0.6349, 0.6525, 0.911], ["O", 0.3165, 0.513, 0.9184], ["O", 0.1257, 0.8243, 0.7417], ["O", 0.8499, 0.1889, 0.6188], ["O", 0.6704, 0.2603, 0.7744], ["O", 0.8343, 0.0136, 0.8174], ["O", 0.3379, 0.9693, 0.669], ["O", 0.001, 0.0061, 0.9644], ["Ta", 0.8154, 0.3311, 0.6464], ["O", 0.3185, 0.1585, 0.9651], ["O", 0.5309, 0.9398, 0.908], ["O", 0.5577, 0.9319, 0.7709], ["O", 0.1142, 0.289, 0.8486], ["O", 0.266, 0.431, 0.7312], ["O", 0.0997, 0.0836, 0.7262], ["O", 0.9507, 0.4584, 0.7507], ["O", 0.7141, 0.2046, 0.9196], ["O", 0.3613, 0.1773, 0.6214], ["Dy", 0.985, 0.7416, 0.6504], ["O", 0.3041, 0.6511, 0.6189], ["O", 0.2792, 0.704, 0.7147], ["Dy", 0.5167, 0.143, 0.8945], ["O", 0.8302, 0.6556, 0.9632], ["O", 0.8318, 0.6693, 0.6174], ["Dy", 0.8076, 0.433, 0.933], ["O", 0.5611, 0.3558, 0.9146], ["O", 0.4925, 0.5028, 0.6194], ["O", 0.2818, 0.515, 0.6724], ["O", 0.0203, 0.3633, 0.9195], ["O", 0.8376, 0.029, 0.9208], ["O", 0.4517, 0.1004, 0.8505], ["Ta", 0.4741, 0.1256, 0.649], ["O", 0.6636, 0.8327, 0.6218], ["Ta", 0.6553, 0.0219, 0.9369], ["O", 0.8431, 0.0245, 0.6671], ["O", 0.4172, 0.4223, 0.879], ["O", 0.5198, 0.0106, 0.9655], ["O", 0.1418, 0.158, 0.9202], ["O", 0.1528, 0.8357, 0.6187], ["O", 0.1572, 0.6749, 0.9092], ["O", 0.3347, 0.2425, 0.8272], ["O", 0.1466, 0.6812, 0.6681], ["O", 0.3841, 0.2424, 0.7532], ["Ta", 0.2196, 0.2473, 0.7468], ["O", 0.148, 0.328, 0.9657], ["O", 0.9076, 0.9022, 0.7657], ["Ta", 0.3986, 0.6121, 0.7109], ["O", 0.3029, 0.9701, 0.7984], ["O", 0.7654, 0.7136, 0.6707], ["Ta", 0.182, 0.5583, 0.934], ["O", 0.9969, 0.344, 0.6611], ["Ta", 0.0159, 0.7407, 0.8832], ["Ta", 0.2439, 0.8557, 0.7037], ["O", 0.8403, 0.4916, 0.6675], ["Dy", 0.867, 0.8153, 0.8152], ["Ta", 0.7102, 0.8944, 0.7582], ["O", 0.8491, 0.6572, 0.7293], ["O", 0.503, 0.019, 0.6186], ["Ta", 0.0459, 0.6549, 0.7655], ["O", 0.124, 0.2328, 0.7811], ["O", 0.4914, 0.4939, 0.9623], ["Ta", 0.8489, 0.2807, 0.7711], ["O", 0.8839, 0.5528, 0.8918], ["O", 0.2065, 0.6633, 0.7808], ["O", 0.0012, 0.0234, 0.6196], ["O", 0.3877, 0.5482, 0.8222], ["O", 0.4961, 0.516, 0.6952], ["O", 0.1685, 0.8626, 0.9644], ["O", 0.6669, 0.3311, 0.9669], ["Ta", 0.948, 0.8641, 0.7276], ["O", 0.6674, 0.1704, 0.6643], ["Ta", 0.3213, 0.3874, 0.8456], ["Ta", 0.018, 0.1642, 0.8168], ["O", 0.5187, 0.7104, 0.7422], ["Ta", 0.273, 0.0233, 0.8335], ["Ta", 0.6925, 0.8334, 0.6618], ["O", 0.0645, 0.8635, 0.6927], ["Ta", 0.0069, 0.1992, 0.937], ["O", 0.1723, 0.8479, 0.8544], ["O", 0.7793, 0.8765, 0.7192], ["O", 0.3041, 0.0234, 0.9101], ["O", 0.0159, 0.8562, 0.9143], ["O", 0.1597, 0.1935, 0.6678], ["O", 0.3139, 0.6688, 0.9645], ["Dy", 0.6913, 0.5087, 0.6976], ["O", 0.6792, 0.3258, 0.6182], ["O", 0.9951, 0.4978, 0.619], ["O", 0.5245, 0.7764, 0.6817], ["O", 0.8461, 0.1693, 0.966], ["Dy", 0.3748, 0.3764, 0.6549], ["O", 0.8921, 0.7638, 0.8587], ["O", 0.9441, 0.6774, 0.7937], ["Ta", 0.0097, 0.166, 0.6463], ["O", 0.1628, 0.3381, 0.6201], ["O", 0.5154, 0.2963, 0.6705], ["O", 0.6682, 0.8588, 0.9638]]}, "structure_after_r2scan": {"lattice_angstrom": [[9.228, 5.328, 0.0], [-9.228, 5.328, 0.0], [0.0, 0.0, 46.878]], "sites_fractional": [["Si", 0.9994, 0.5001, 0.5833], ["Si", 0.1645, 0.8334, 0.585], ["Si", 0.0006, 0.9996, 0.5841], ["Si", 0.1682, 0.3338, 0.5845], ["Si", 0.3296, 0.6632, 0.584], ["Si", 0.3387, 0.1656, 0.5858], ["Si", 0.5012, 0.5006, 0.5856], ["Si", 0.6656, 0.8295, 0.5856], ["Si", 0.5002, 0.9993, 0.5839], ["Si", 0.6688, 0.3323, 0.5832], ["Si", 0.8323, 0.6669, 0.584], ["Si", 0.8345, 0.1664, 0.5835], ["C", 0.1656, 0.6665, 0.571], ["C", 0.3336, 0.9994, 0.5714], ["C", 0.1706, 0.1673, 0.5724], ["C", 0.3335, 0.4989, 0.5713], ["C", 0.4992, 0.8309, 0.5724], ["C", 0.5016, 0.3332, 0.5718], ["C", 0.6652, 0.666, 0.5711], ["C", 0.832, 0.9981, 0.5718], ["C", 0.6678, 0.165, 0.5705], ["C", 0.8337, 0.4995, 0.5707], ["C", 0.9996, 0.8345, 0.5707], ["C", 0.0016, 0.3334, 0.5709], ["Si", 0.1662, 0.6666, 0.5308], ["Si", 0.3331, 0.0001, 0.5311], ["Si", 0.168, 0.1668, 0.5313], ["Si", 0.3333, 0.4996, 0.531], ["Si", 0.4998, 0.8325, 0.5312], ["Si", 0.5001, 0.3332, 0.5312], ["Si", 0.6661, 0.6666, 0.5311], ["Si", 0.8325, 0.9989, 0.531], ["Si", 0.6668, 0.1663, 0.5305], ["Si", 0.8334, 0.5, 0.5306], ["Si", 0.9999, 0.8338, 0.5309], ["Si", 0.0006, 0.3336, 0.5307], ["C", 0.1667, 0.5, 0.5176], ["C", 0.3333, 0.8333, 0.5176], ["C", 0.1667, 1.0, 0.5176], ["C", 0.3333, 0.3333, 0.5176], ["C", 0.5, 0.6667, 0.5176], ["C", 0.5, 0.1667, 0.5176], ["C", 0.6667, 0.5, 0.5176], ["C", 0.8333, 0.8333, 0.5176], ["C", 0.6667, 1.0, 0.5176], ["C", 0.8333, 0.3333, 0.5176], ["C", 0.0, 0.6667, 0.5176], ["C", 0.0, 0.1667, 0.5176], ["Si", 0.1667, 0.5, 0.4772], ["Si", 0.3333, 0.8333, 0.4772], ["Si", 0.1667, 1.0, 0.4772], ["Si", 0.3333, 0.3333, 0.4772], ["Si", 0.5, 0.6667, 0.4772], ["Si", 0.5, 0.1667, 0.4772], ["Si", 0.6667, 0.5, 0.4772], ["Si", 0.8333, 0.8333, 0.4772], ["Si", 0.6667, 1.0, 0.4772], ["Si", 0.8333, 0.3333, 0.4772], ["Si", 0.0, 0.6667, 0.4772], ["Si", 0.0, 0.1667, 0.4772], ["C", 0.1667, 0.6667, 0.4637], ["C", 0.3333, 0.0, 0.4637], ["C", 0.1667, 0.1667, 0.4637], ["C", 0.3333, 0.5, 0.4637], ["C", 0.5, 0.8333, 0.4637], ["C", 0.5, 0.3333, 0.4637], ["C", 0.6667, 0.6667, 0.4637], ["C", 0.8333, 0.0, 0.4637], ["C", 0.6667, 0.1667, 0.4637], ["C", 0.8333, 0.5, 0.4637], ["C", 0.0, 0.8333, 0.4637], ["C", 0.0, 0.3333, 0.4637], ["Si", 0.1667, 0.6667, 0.4234], ["Si", 0.3333, 0.0, 0.4234], ["Si", 0.1667, 0.1667, 0.4234], ["Si", 0.3333, 0.5, 0.4234], ["Si", 0.5, 0.8333, 0.4234], ["Si", 0.5, 0.3333, 0.4234], ["Si", 0.6667, 0.6667, 0.4234], ["Si", 0.8333, 0.0, 0.4234], ["Si", 0.6667, 0.1667, 0.4234], ["Si", 0.8333, 0.5, 0.4234], ["Si", 0.0, 0.8333, 0.4234], ["Si", 0.0, 0.3333, 0.4234], ["C", 1.0, 0.5, 0.4101], ["C", 0.1667, 0.8333, 0.4101], ["C", 0.0, 0.0, 0.4101], ["C", 0.1667, 0.3333, 0.4101], ["C", 0.3333, 0.6667, 0.4101], ["C", 0.3333, 0.1667, 0.4101], ["C", 0.5, 0.5, 0.4101], ["C", 0.6667, 0.8333, 0.4101], ["C", 0.5, 1.0, 0.4101], ["C", 0.6667, 0.3333, 0.4101], ["C", 0.8333, 0.6667, 0.4101], ["C", 0.8333, 0.1667, 0.4101], ["Si", 1.0, 0.5, 0.3697], ["Si", 0.1667, 0.8333, 0.3697], ["Si", 0.0, 0.0, 0.3697], ["Si", 0.1667, 0.3333, 0.3697], ["Si", 0.3333, 0.6667, 0.3697], ["Si", 0.3333, 0.1667, 0.3697], ["Si", 0.5, 0.5, 0.3697], ["Si", 0.6667, 0.8333, 0.3697], ["Si", 0.5, 1.0, 0.3697], ["Si", 0.6667, 0.3333, 0.3697], ["Si", 0.8333, 0.6667, 0.3697], ["Si", 0.8333, 0.1667, 0.3697], ["C", 0.1667, 0.6667, 0.3563], ["C", 0.3333, 0.0, 0.3563], ["C", 0.1667, 0.1667, 0.3563], ["C", 0.3333, 0.5, 0.3563], ["C", 0.5, 0.8333, 0.3563], ["C", 0.5, 0.3333, 0.3563], ["C", 0.6667, 0.6667, 0.3563], ["C", 0.8333, 0.0, 0.3563], ["C", 0.6667, 0.1667, 0.3563], ["C", 0.8333, 0.5, 0.3563], ["C", 0.0, 0.8333, 0.3563], ["C", 0.0, 0.3333, 0.3563], ["H", 0.1667, 0.6667, 0.3335], ["H", 0.3333, 0.0, 0.3335], ["H", 0.1667, 0.1667, 0.3335], ["H", 0.3333, 0.5, 0.3335], ["H", 0.5, 0.8333, 0.3335], ["H", 0.5, 0.3333, 0.3335], ["H", 0.6667, 0.6667, 0.3335], ["H", 0.8333, 0.0, 0.3335], ["H", 0.6667, 0.1667, 0.3335], ["H", 0.8333, 0.5, 0.3335], ["H", 0.0, 0.8333, 0.3335], ["H", 0.0, 0.3333, 0.3335], ["Si", 0.0014, 0.5022, 0.9998], ["Si", 0.1666, 0.8373, 0.9997], ["Si", 0.9987, 0.9996, 0.0005], ["Si", 0.1641, 0.3328, 0.0009], ["Si", 0.3302, 0.6674, 0.9998], ["Si", 0.3333, 0.1675, 0.0005], ["Si", 0.4982, 0.4978, 0.9981], ["Si", 0.6646, 0.8356, 0.9995], ["Si", 0.5026, 0.0025, 0.0007], ["Si", 0.6656, 0.332, 0.001], ["Si", 0.8323, 0.6625, 0.9988], ["Si", 0.8346, 0.1683, 0.0016], ["C", 0.1659, 0.6697, 0.0131], ["C", 0.3347, 0.0015, 0.0133], ["C", 0.1655, 0.1665, 0.0135], ["C", 0.3329, 0.5004, 0.0124], ["C", 0.4981, 0.8325, 0.0131], ["C", 0.4983, 0.3341, 0.0133], ["C", 0.6653, 0.6667, 0.0115], ["C", 0.8326, 0.9995, 0.0136], ["C", 0.6678, 0.1665, 0.0144], ["C", 0.8345, 0.5001, 0.0135], ["C", 0.9979, 0.8324, 0.0129], ["C", 0.0001, 0.3357, 0.014], ["Si", 0.1662, 0.6673, 0.0535], ["Si", 0.3337, 0.0002, 0.0536], ["Si", 0.1664, 0.1665, 0.0538], ["Si", 0.3336, 0.5, 0.0532], ["Si", 0.4995, 0.8328, 0.0535], ["Si", 0.4994, 0.3336, 0.0535], ["Si", 0.6662, 0.6664, 0.0528], ["Si", 0.8331, 0.9994, 0.0538], ["Si", 0.6669, 0.1666, 0.0541], ["Si", 0.834, 0.5003, 0.0535], ["Si", 0.9993, 0.8327, 0.0534], ["Si", 0.9997, 0.3339, 0.0539], ["C", 0.1667, 0.5, 0.067], ["C", 0.3333, 0.8333, 0.067], ["C", 0.1667, 1.0, 0.067], ["C", 0.3333, 0.3333, 0.067], ["C", 0.5, 0.6667, 0.067], ["C", 0.5, 0.1667, 0.067], ["C", 0.6667, 0.5, 0.067], ["C", 0.8333, 0.8333, 0.067], ["C", 0.6667, 1.0, 0.067], ["C", 0.8333, 0.3333, 0.067], ["C", 0.0, 0.6667, 0.067], ["C", 0.0, 0.1667, 0.067], ["Si", 0.1667, 0.5, 0.1074], ["Si", 0.3333, 0.8333, 0.1074], ["Si", 0.1667, 1.0, 0.1074], ["Si", 0.3333, 0.3333, 0.1074], ["Si", 0.5, 0.6667, 0.1074], ["Si", 0.5, 0.1667, 0.1074], ["Si", 0.6667, 0.5, 0.1074], ["Si", 0.8333, 0.8333, 0.1074], ["Si", 0.6667, 1.0, 0.1074], ["Si", 0.8333, 0.3333, 0.1074], ["Si", 0.0, 0.6667, 0.1074], ["Si", 0.0, 0.1667, 0.1074], ["C", 0.1667, 0.6667, 0.1209], ["C", 0.3333, 0.0, 0.1209], ["C", 0.1667, 0.1667, 0.1209], ["C", 0.3333, 0.5, 0.1209], ["C", 0.5, 0.8333, 0.1209], ["C", 0.5, 0.3333, 0.1209], ["C", 0.6667, 0.6667, 0.1209], ["C", 0.8333, 0.0, 0.1209], ["C", 0.6667, 0.1667, 0.1209], ["C", 0.8333, 0.5, 0.1209], ["C", 0.0, 0.8333, 0.1209], ["C", 0.0, 0.3333, 0.1209], ["Si", 0.1667, 0.6667, 0.1611], ["Si", 0.3333, 0.0, 0.1611], ["Si", 0.1667, 0.1667, 0.1611], ["Si", 0.3333, 0.5, 0.1611], ["Si", 0.5, 0.8333, 0.1611], ["Si", 0.5, 0.3333, 0.1611], ["Si", 0.6667, 0.6667, 0.1611], ["Si", 0.8333, 0.0, 0.1611], ["Si", 0.6667, 0.1667, 0.1611], ["Si", 0.8333, 0.5, 0.1611], ["Si", 0.0, 0.8333, 0.1611], ["Si", 0.0, 0.3333, 0.1611], ["C", 1.0, 0.5, 0.1744], ["C", 0.1667, 0.8333, 0.1744], ["C", 0.0, 0.0, 0.1744], ["C", 0.1667, 0.3333, 0.1744], ["C", 0.3333, 0.6667, 0.1744], ["C", 0.3333, 0.1667, 0.1744], ["C", 0.5, 0.5, 0.1744], ["C", 0.6667, 0.8333, 0.1744], ["C", 0.5, 1.0, 0.1744], ["C", 0.6667, 0.3333, 0.1744], ["C", 0.8333, 0.6667, 0.1744], ["C", 0.8333, 0.1667, 0.1744], ["Si", 1.0, 0.5, 0.2148], ["Si", 0.1667, 0.8333, 0.2148], ["Si", 0.0, 0.0, 0.2148], ["Si", 0.1667, 0.3333, 0.2148], ["Si", 0.3333, 0.6667, 0.2148], ["Si", 0.3333, 0.1667, 0.2148], ["Si", 0.5, 0.5, 0.2148], ["Si", 0.6667, 0.8333, 0.2148], ["Si", 0.5, 1.0, 0.2148], ["Si", 0.6667, 0.3333, 0.2148], ["Si", 0.8333, 0.6667, 0.2148], ["Si", 0.8333, 0.1667, 0.2148], ["C", 0.1667, 0.6667, 0.2283], ["C", 0.3333, 0.0, 0.2283], ["C", 0.1667, 0.1667, 0.2283], ["C", 0.3333, 0.5, 0.2283], ["C", 0.5, 0.8333, 0.2283], ["C", 0.5, 0.3333, 0.2283], ["C", 0.6667, 0.6667, 0.2283], ["C", 0.8333, 0.0, 0.2283], ["C", 0.6667, 0.1667, 0.2283], ["C", 0.8333, 0.5, 0.2283], ["C", 0.0, 0.8333, 0.2283], ["C", 0.0, 0.3333, 0.2283], ["H", 0.1667, 0.6667, 0.2511], ["H", 0.3333, 0.0, 0.2511], ["H", 0.1667, 0.1667, 0.2511], ["H", 0.3333, 0.5, 0.2511], ["H", 0.5, 0.8333, 0.2511], ["H", 0.5, 0.3333, 0.2511], ["H", 0.6667, 0.6667, 0.2511], ["H", 0.8333, 0.0, 0.2511], ["H", 0.6667, 0.1667, 0.2511], ["H", 0.8333, 0.5, 0.2511], ["H", 0.0, 0.8333, 0.2511], ["H", 0.0, 0.3333, 0.2511], ["O", 0.0891, 0.987, 0.8203], ["O", 0.0126, 0.5059, 0.9643], ["Ta", 0.4841, 0.4698, 0.9216], ["Ta", 0.1884, 0.0121, 0.9393], ["Dy", 0.4573, 0.0403, 0.7653], ["Dy", 0.8095, 0.8032, 0.9359], ["O", 0.6572, 0.7204, 0.7895], ["Dy", 0.4166, 0.6714, 0.7898], ["O", 0.9344, 0.2534, 0.8048], ["O", 0.8249, 0.0693, 0.7535], ["O", 0.4033, 0.968, 0.722], ["Ta", 0.168, 0.5271, 0.6464], ["O", 0.6315, 0.6435, 0.9113], ["O", 0.3162, 0.5038, 0.9192], ["O", 0.1346, 0.8015, 0.7416], ["O", 0.848, 0.179, 0.6189], ["O", 0.6705, 0.2178, 0.7747], ["O", 0.8378, 0.9705, 0.8175], ["O", 0.3367, 0.9551, 0.6696], ["O", 0.0007, 0.003, 0.9646], ["Ta", 0.8114, 0.3149, 0.6459], ["O", 0.3177, 0.1565, 0.9654], ["O", 0.5267, 0.9328, 0.9088], ["O", 0.5603, 0.8954, 0.7731], ["O", 0.1067, 0.2442, 0.8487], ["O", 0.274, 0.4014, 0.7306], ["O", 0.0978, 0.0501, 0.7267], ["O", 0.9487, 0.4139, 0.7493], ["O", 0.7132, 0.1962, 0.9207], ["O", 0.3591, 0.1691, 0.6218], ["Dy", 0.9876, 0.7188, 0.6496], ["O", 0.3066, 0.6436, 0.6191], ["O", 0.2741, 0.6713, 0.7146], ["Dy", 0.5206, 0.138, 0.8949], ["O", 0.8312, 0.6543, 0.9639], ["O", 0.8308, 0.6665, 0.6178], ["Dy", 0.8109, 0.4223, 0.9345], ["O", 0.5671, 0.3516, 0.9154], ["O", 0.4945, 0.4983, 0.6199], ["O", 0.2822, 0.4962, 0.6723], ["O", 0.0173, 0.3566, 0.9202], ["O", 0.8357, 0.0213, 0.9214], ["O", 0.463, 0.0827, 0.8507], ["Ta", 0.4692, 0.1099, 0.6489], ["O", 0.6633, 0.8249, 0.6213], ["Ta", 0.6524, 0.012, 0.9377], ["O", 0.8422, 0.004, 0.6679], ["O", 0.4015, 0.3921, 0.881], ["O", 0.52, 0.0066, 0.966], ["O", 0.141, 0.1532, 0.9207], ["O", 0.1552, 0.8313, 0.619], ["O", 0.1595, 0.6677, 0.9101], ["O", 0.3363, 0.2139, 0.8289], ["O", 0.1535, 0.6631, 0.6678], ["O", 0.3798, 0.2012, 0.7545], ["Ta", 0.2226, 0.216, 0.7464], ["O", 0.1465, 0.3254, 0.9659], ["O", 0.9092, 0.8643, 0.7662], ["Ta", 0.3971, 0.5841, 0.7103], ["O", 0.3189, 0.9293, 0.8004], ["O", 0.7704, 0.6961, 0.6711], ["Ta", 0.183, 0.5493, 0.935], ["O", 0.9937, 0.3285, 0.6612], ["Ta", 0.0233, 0.7301, 0.8855], ["Ta", 0.246, 0.8282, 0.7034], ["O", 0.843, 0.4758, 0.6677], ["Dy", 0.8716, 0.7754, 0.8144], ["Ta", 0.7064, 0.8517, 0.7591], ["O", 0.8655, 0.6234, 0.7301], ["O", 0.5032, 0.0096, 0.6186], ["Ta", 0.0398, 0.615, 0.7618], ["O", 0.1289, 0.2031, 0.7806], ["O", 0.4927, 0.4899, 0.9628], ["Ta", 0.8483, 0.2385, 0.7703], ["O", 0.884, 0.5468, 0.8943], ["O", 0.2024, 0.6229, 0.7766], ["O", 0.0024, 0.0178, 0.6193], ["O", 0.376, 0.5146, 0.8231], ["O", 0.4996, 0.496, 0.6943], ["O", 0.1687, 0.8598, 0.9649], ["O", 0.6636, 0.3269, 0.9675], ["Ta", 0.9533, 0.8349, 0.7277], ["O", 0.6647, 0.1562, 0.6643], ["Ta", 0.3143, 0.3554, 0.8466], ["Ta", 0.0193, 0.1238, 0.8162], ["O", 0.5142, 0.6783, 0.7427], ["Ta", 0.2847, 0.9974, 0.8336], ["Ta", 0.6942, 0.812, 0.6607], ["O", 0.0657, 0.8354, 0.6927], ["Ta", 0.0045, 0.1916, 0.9376], ["O", 0.1855, 0.8345, 0.8571], ["O", 0.7768, 0.831, 0.7203], ["O", 0.3077, 0.0232, 0.9109], ["O", 0.0164, 0.8494, 0.9148], ["O", 0.1568, 0.1806, 0.6682], ["O", 0.3134, 0.6632, 0.965], ["Dy", 0.6963, 0.4921, 0.6974], ["O", 0.6791, 0.3199, 0.6185], ["O", 0.9955, 0.493, 0.6195], ["O", 0.5312, 0.7551, 0.6824], ["O", 0.8444, 0.1651, 0.9663], ["Dy", 0.3752, 0.3605, 0.6539], ["O", 0.9052, 0.7476, 0.8582], ["O", 0.948, 0.6354, 0.7919], ["Ta", 0.0057, 0.1515, 0.6469], ["O", 0.1627, 0.3336, 0.6207], ["O", 0.5135, 0.2793, 0.6709], ["O", 0.668, 0.853, 0.9641]]}, "definitions": "The barrier for holes is the channel's valence edge less the insulator's, and that for electrons is the insulator's conduction edge less the channel's. By our own rule, the glass's valence edge passes over one filled level for every 20 anions, which in oxides usually puts it 0.2 to 0.7 eV under the highest, and with nitrogen can put it further. Its conduction edge passes over up to as many empty levels that are spread over fewer than ten atoms.", "run_times": ["r²SCAN and HSE06 on the channel's crystal in our DFT code (8 atoms): 8 s on 16 vCPUs (Intel Xeon).", "melt, quench and vibrations of the glass with PET-MAD, 6 runs (96 atoms): 2,187 to 2,338 s each on 4 vCPUs (AMD EPYC).", "r²SCAN relaxation of the glass in our DFT code, 6 runs (96 atoms): 128 to 1,449 s each on 16 vCPUs (AMD EPYC, Intel Xeon).", "levels of the glass in our DFT code, once with HSE06 and twice with dielectric-dependent PBE0, 6 runs (96 atoms): 197 to 603 s each on 16 vCPUs (AMD EPYC, Intel Xeon).", "melt and quench of the insulator on the channel with PET-MAD, 10 runs (276 atoms): 785 to 4,200 s each on 16 vCPUs (AMD EPYC, Intel Xeon).", "r²SCAN relaxation of the stack in our DFT code, 10 runs (372 atoms): 225 to 740 s each on 16 vCPUs (Intel Xeon)."]}